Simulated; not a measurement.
{"formula": "BaAgTeF", "space_group": "P4/nmm", "property": "self-trapping of a carrier as a small polaron", "of": {"carrier": "hole"}, "method": {"name": "r²SCAN+rVV10 supercell at one k-point, searched from several distortions in PBEsol, with the carrier's self-interaction avoided by taking its energy from an orbital of the distorted, neutral cell and its forces from a run with a twentieth of it", "program": "VASP 6.6.1, with our DFT code for the permittivities", "known_error": "In 34 cases in oxides and halides, of which only three were free holes, it agreed with measurement on whether a carrier traps itself."}, "notes": ["A starting distortion around a single atom was calculated for Te, Ag and F, and for no other element.", "The values leave out spin–orbit coupling.", "The remaining notes are on the crystal's structure and ground state.", "r²SCAN+rVV10 puts Cu's and Ag's filled d levels too high, so such a compound's gap is typically 0.6 to 1.1 eV too narrow, and can close.", "With spin–orbit coupling a gap in r²SCAN+rVV10 is usually too narrow, so it needn't be nearer the real one than the gap without."], "values": {"trapping_energy_eV": 0.0}, "structure": {"origin_choice": 2, "cell": {"a": 4.529, "c": 9.544}, "sites": [["Ag", "2a", 0.75, 0.25, 0], ["Ba", "2c", 0.25, 0.25, 0.3538], ["Te", "2c", 0.25, 0.25, 0.8129], ["F", "2b", 0.75, 0.25, 0.5]], "relaxed_in": "r²SCAN+rVV10", "starting_structure": "a calculated one from the Materials Project"}, "ground_state": {"method": "r²SCAN+rVV10", "program": "our DFT code", "energy_above_hull_meV_per_atom": 0, "magnetic_order": "none"}, "notes_on_the_results": {"notes": ["The supercell has 48 atoms, and its images lie 10.1 Å apart. In that cell, at one mean-value k-point, away from Γ, VASP relaxed five starting distortions with PBEsol, in which none bound the hole, and then the likeliest of them with r²SCAN+rVV10. In r²SCAN+rVV10, at that k-point, the undistorted cell's highest filled orbital is 58% on Te, 33% on Ag and 6% on Ba, counting only what lies within spheres about the atoms.", "No self-trapped hole was found. From the likeliest starting structure it spread too far to count as localised in both functionals, even when the forces that it exerts on the atoms were artificially increased. So the trapping energy is given as 0. A large polaron, wider than the cell, isn't ruled out."]}, "run_times": {"this_property": ["Our DFT code, r²SCAN single point, 2 runs (8 atoms): 11 s (75 k-points) and 11 s (192 k-points) on 4 vCPUs (AMD EPYC).", "Our DFT code, r²SCAN single point with band energies, 2 runs (8 atoms, 75 k-points): 9 s (bands at 3 k-points) and 17 s (bands at 58 k-points) on 4 vCPUs (AMD EPYC).", "Our DFT code, r²SCAN DFPT Γ-point phonons, permittivity and Born charges with their ground state (8 atoms, 72 k-points, further k-points of its own for the field's response): 36 s on 16 vCPUs (AMD EPYC)."]}}